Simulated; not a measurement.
{"formula": "Rb2Y2PaS6", "space_group": "C2/m", "property": "relaxed structure and formation energy", "method": {"name": "r²SCAN+rVV10", "program": "dft", "known_error": "On compounds of Pa to Cm in our tests, with or without rVV10, it missed over 50 measured formation enthalpies by 0.07 to 0.08 eV per atom and 147 volumes by 2.2% on average. Its competing phases and elements may have used any of our builds. Put on one zero, their energies agreed within 0.13 meV per atom in nine of ten, but about one magnetic run in fifty ended in another state."}, "notes": ["A learned potential took the relaxation's first steps, and DFT finished it. No distortion of lower symmetry was looked for, except any that an order of spins or orbitals brings, so the crystal may be unstable against one.", "The values with spin–orbit coupling rest on a further run, with no atom moved and the spins started along c. All the others leave it out. With Pa to Cm we haven't tested the coupling's effect on the formation energy against measurement, and it can differ much between functionals and between programs.", "The hull is built from a list of measured and predicted phases of these elements, in the same method. Most of those were relaxed by a learned potential and then loosely by DFT, which in a few left the potential's cell as it was.", "In our tests the cohesive energies of 22 transition metals missed by 0.4 eV per atom on average, and a compound carries its elements' errors in proportion.", "In our tests the cohesive energies of Th to Cm missed by up to 1 eV per atom.", "A label such as S1 counts that element's sites, in the structure's order.", "The formation energy is relative to bcc Rb, hcp Y (ferromagnetic in r²SCAN+rVV10, unlike the real metal; the moments lower that metal by about 40 meV per Y atom), tetragonal Pa and orthorhombic S₈.", "Our list of phases has no other structure of this formula, so none was compared.", "Few compounds of Pa have been made, so a missing competing phase is likelier than usual.", "A partly filled 5f shell has several states in r²SCAN, and a calculation can end in one that is up to 0.1 eV per atom above the lowest, with another gap and another ranking of the magnetic orders.", "The moments on protactinium are the spins alone, without the orbital moment, which opposes the spin and is usually as large or larger. The real moments on protactinium, and their order, may be quite different, or they may vanish.", "Protactinium has no stable isotope, so this crystal is radioactive.", "With spin–orbit coupling a gap in r²SCAN+rVV10 is usually too narrow, so it needn't be nearer the real one than the gap without.", "r²SCAN+rVV10 can choose the wrong magnetic order, or give one to a crystal that really has none."], "caution": "Some of these results are doubtful; see the notes after them.", "structure": {"cell": {"a": 6.972, "b": 12.074, "c": 8.094, "beta": 106.84}, "sites": [["Rb", "4g", 0, 0.1681, 0], ["Y", "4h", 0, 0.3338, 0.5], ["Pa", "2c", 0, 0, 0.5], ["S", "4i", 0.267, 0, 0.3101], ["S", "8j", 0.2289, 0.1665, 0.6896]], "relaxed_in": "r²SCAN+rVV10", "before_relaxation": {"source": "a calculated one from the Alexandria database", "space_group": "C2/m", "cell": {"a": 7.01, "b": 12.117, "c": 8.228, "beta": 106.77}, "sites": [["Rb", "4g", 0, 0.1685, 0], ["Y", "4h", 0, 0.3337, 0.5], ["Pa", "2c", 0, 0, 0.5], ["S", "4i", 0.2644, 0, 0.3132], ["S", "8j", 0.2269, 0.1653, 0.687]]}}, "values": {"formation_energy_eV_per_atom": -2.103, "energy_above_hull_meV_per_atom": 12, "cohesive_energy_eV_per_atom": 5.35, "band_gap_eV": 0.68, "gap_is_direct": false, "least_direct_gap_eV": 0.71, "density_g_per_cm3": 3.93, "volume_Å3_per_atom": 29.64, "magnetic_order": "ferromagnetic", "kind_of_order_is_decided_in_this_method": false, "net_moment_μB_per_formula_unit": 1.0, "formation_energy_with_spin_orbit_eV_per_atom": -2.102, "band_gap_with_spin_orbit_eV": 0.54, "dimensions_of_bonding": 3, "is_polar": false, "nearest_neighbours_Å": {"Pa–S": 2.74, "Y–S": 2.75, "Rb–S": 3.33}, "neighbours": {"Rb": "6 S (2 at 3.33 and 4 at 3.34 Å)", "Y": "6 S (4 at 2.75 and 2 at 2.76 Å) [YS₆ octahedron, angles 85 to 95°]", "Pa": "6 S at 2.74 Å [PaS₆ octahedron, angles 86 to 94°]", "S1": "1 Pa at 2.74 Å, 2 Y at 2.75 Å and 2 Rb at 3.34 Å", "S2": "1 Pa at 2.74 Å, 2 Y at 2.75 and 2.76 Å and 2 Rb at 3.33 and 3.34 Å"}, "lowest_mixture_of_other_formulas": [{"formula": "RbYS2", "space_group": "R-3m", "share_of_atoms": 0.727, "formation_energy_eV_per_atom": -2.182, "structure_is_from": "the Materials Project"}, {"formula": "PaS2", "space_group": "P-62m", "share_of_atoms": 0.273, "formation_energy_eV_per_atom": -1.935, "structure_is_by_analogy": true}], "energy_above_that_mixture_meV_per_atom": 12}, "notes_on_the_results": {"notes": ["Through its 6 S, Y shares edges with 3 Y and 3 Pa. Through its 6 S, Pa shares edges with 6 Y. That count leaves out Rb.", "The magnetic order is undecided, since the lowest states are too close to rank with confidence.", "The band gap is indirect, from Γ to the zone-boundary point k = (0.5, 0.5, −0.5). Both edges of the gap belong to the majority spin. The least direct gap within one spin lies at the zone-boundary point k = (0, 1, 0). r²SCAN puts the filled 5f levels of protactinium too high and the empty ones too low, so the real gap may be much wider than r²SCAN's. Here k is in the reciprocal axes of the conventional cell.", "Spin–orbit coupling changes the gap by at most a third, and on average narrows the direct gaps by under a third of the least one, so the bands are taken not to be inverted by it."]}, "run_times": {"relaxation_and_ground_state": ["The learned potential PET-MAD, first guess at the structure, which DFT may not use (11 atoms): 10 s on 4 vCPUs (Intel Xeon).", "r²SCAN+rVV10 single point, 6 runs (11 atoms): from 17 s (36 k-points, light settings) to 37 s (30 k-points, spin-polarised) on 4 vCPUs (Intel Xeon), summing to 2.6 min.", "r²SCAN+rVV10 single point, 8 runs (spin-polarised): from 7 s to 16 s (both of those: 22 atoms, 18 k-points, light settings) on 16 vCPUs, summing to 79 s.", "r²SCAN+rVV10 relaxation (11 atoms, 63 k-points, spin-polarised, 5 steps): 11 s on 16 vCPUs (AMD EPYC).", "r²SCAN+rVV10 single point with band energies, 3 runs (11 atoms, spin-polarised): from 6 s (36 k-points, bands at 11 k-points) to 15 s (108 k-points, bands at 136 k-points) on 16 vCPUs (AMD EPYC), summing to 34 s.", "r²SCAN+rVV10+SOC single point with band energies, 2 runs (11 atoms, 36 k-points): 16 s (bands at 11 k-points) and 16 s (with a search for the band edges over many further k-points) on 16 vCPUs (AMD EPYC).", "Together these used 53 vCPU-minutes."]}}